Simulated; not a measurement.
{"material": "amorphous Y₀.₈Zn₀.₂O₁.₄ on GaN", "family": "amorphous insulators on GaN and silicon carbide", "design": {"channel": "GaN", "host": "Y", "guest": "Zn", "share": 0.2, "nitrogen": 0}, "what": "one cell of amorphous Y₀.₈Zn₀.₂O₁.₄", "formula": "Y36Zn9O63", "method": "Quenched from the melt with the learned potential PET-MAD, which also gave the vibrations, and relaxed with its cell in r²SCAN (our DFT code). The gap with vibrations is from one snapshot, so its difference from the gap at rest is noisy. A gap is at Γ. It passes over one filled level for every 20 anions, and up to as many empty ones that are spread over fewer than ten atoms. The optical permittivity is from r²SCAN in VASP.", "check_against_measurements": {"summary": "Barriers for holes were compared with 18 photoemission values from three groups, mostly of simple oxides on GaN. A change of insulator within one group's values was 0.63 eV off, against 1.03 eV for predicting no change, but among the metal oxides alone it was hardly better than predicting no change. Barriers for electrons failed the same check (1.6 eV off, no better than no change), and oxynitrides, the interface's own dipole and the other properties are unchecked.", "properties": {"barrier for holes": {"bar": "missed, with an error in a change of 0.63 eV, where 0.5 was allowed and predicting no change gives 1.03", "least_change_taken_as_resolved": "0.65 eV"}}, "failed": {"barrier for electrons": "an error in a change of 1.63 eV, against a bar of 0.50 and 1.60 for predicting no change"}}, "known_limit": "Against 12 measured cases on GaN and SiC, ten of this method's conduction edges were within about 0.8 eV, as often high as low. MgO's was about 3 eV too low, and that of an oxide of Al and Ti 1.5 eV too high. So a change in the barrier for electrons between insulators was no better than predicting none.", "caveats": ["By our own rule, a cell is partly crystallised if its cations' strongest Bragg peak is over half a perfect crystal's. Glassy ones have 0.15 to 0.4 of it, and some lie between.", "The hybrid's gaps of these glasses can miss those of real films by about 2 eV either way. Silica's is 9.9 eV against a measured 8.9 (Afanas'ev and Stesmans, 2000), and MgO's barriers on GaN are 2.3 eV for holes and 0.1 for electrons, against a measured 1.2 and 2.8 (Supardan and colleagues, 2019)."], "quench_ps": 13.8, "partly_crystallised": false, "density_g_cm3": 5.07, "optical_permittivity_zz": 3.839, "gap_ev": {"r2scan": 3.635, "hse06": 4.637, "dielectric_dependent_pbe0": 5.463, "dielectric_dependent_pbe0_with_vibrations": 5.436}, "cations": {"Y": {"anions_around": 6.083, "median_bond_angstrom": 2.29}, "Zn": {"anions_around": 4.222, "median_bond_angstrom": 2.003}}, "largest_force_left_ev_angstrom": 0.03, "structure_from_learned_potential": {"lattice_angstrom": [[11.665, 0.0, 0.0], [0.0, 11.665, 0.0], [0.0, 0.0, 11.665]], "sites_fractional": [["O", 0.7244, 0.0976, 0.7579], ["Y", 0.2838, 0.111, 0.4734], ["O", 0.7778, 0.5071, 0.7854], ["O", 0.3541, 0.1076, 0.6516], ["Y", 0.6562, 0.152, 0.4361], ["Y", 0.2886, 0.5012, 0.2611], ["O", 0.6042, 0.3378, 0.84], ["Zn", 0.9321, 0.4531, 0.7113], ["Y", 0.0856, 0.2171, 0.2874], ["O", 0.0203, 0.7547, 0.9016], ["O", 0.3195, 0.9236, 0.4658], ["Zn", 0.7255, 0.8843, 0.4873], ["Y", 0.9531, 0.2384, 0.9156], ["O", 0.894, 0.9199, 0.7315], ["O", 0.9903, 0.4564, 0.555], ["O", 0.6342, 0.5851, 0.2695], ["Y", 0.0428, 0.628, 0.456], ["Y", 0.0297, 0.4527, 0.1147], ["O", 0.8049, 0.1724, 0.0176], ["O", 0.9453, 0.3529, 0.2584], ["O", 0.6466, 0.365, 0.0693], ["O", 0.5958, 0.9849, 0.5177], ["O", 0.1693, 0.5707, 0.1261], ["O", 0.3645, 0.3818, 0.5895], ["O", 0.18, 0.8474, 0.1156], ["Y", 0.9126, 0.0944, 0.6483], ["Y", 0.5268, 0.7593, 0.2595], ["O", 0.8756, 0.5865, 0.382], ["O", 0.3525, 0.6922, 0.2273], ["O", 0.5185, 0.8772, 0.7352], ["O", 0.714, 0.4561, 0.5454], ["O", 0.527, 0.6255, 0.6536], ["O", 0.2658, 0.0958, 0.9612], ["Y", 0.6492, 0.6206, 0.4833], ["Y", 0.6191, 0.1831, 0.9652], ["Y", 0.4243, 0.996, 0.0027], ["Zn", 0.4972, 0.0892, 0.2407], ["O", 0.1948, 0.3352, 0.1987], ["O", 0.7378, 0.7378, 0.6036], ["O", 0.2021, 0.2835, 0.7384], ["Y", 0.7559, 0.9291, 0.8565], ["O", 0.563, 0.235, 0.5978], ["Y", 0.166, 0.3806, 0.5744], ["Zn", 0.4593, 0.318, 0.4721], ["O", 0.6298, 0.9915, 0.9927], ["O", 0.6694, 0.7893, 0.1305], ["O", 0.6722, 0.0921, 0.2507], ["O", 0.1691, 0.2543, 0.4429], ["Y", 0.2019, 0.086, 0.7796], ["Y", 0.259, 0.8778, 0.2846], ["O", 0.4646, 0.1669, 0.0941], ["Y", 0.7595, 0.9641, 0.1372], ["Y", 0.5673, 0.4183, 0.2452], ["Y", 0.2816, 0.7056, 0.0557], ["O", 0.4756, 0.7017, 0.4389], ["O", 0.2791, 0.6247, 0.8844], ["Y", 0.3634, 0.5713, 0.5479], ["Y", 0.5031, 0.4521, 0.9685], ["O", 0.433, 0.806, 0.9768], ["Y", 0.8492, 0.3982, 0.4336], ["O", 0.11, 0.3304, 0.9817], ["O", 0.2168, 0.5322, 0.6775], ["Y", 0.2958, 0.2601, 0.0534], ["Y", 0.0035, 0.8086, 0.0813], ["O", 0.7001, 0.316, 0.3312], ["O", 0.894, 0.2918, 0.7485], ["O", 0.7379, 0.741, 0.8712], ["Y", 0.4631, 0.842, 0.5535], ["Y", 0.8852, 0.616, 0.9125], ["O", 0.0185, 0.0915, 0.8217], ["O", 0.0345, 0.7313, 0.6114], ["Y", 0.4304, 0.7212, 0.8005], ["O", 0.8938, 0.8528, 0.2316], ["O", 0.1053, 0.8079, 0.3943], ["O", 0.8691, 0.962, 0.5022], ["Y", 0.7145, 0.3219, 0.6772], ["Y", 0.9838, 0.96, 0.3567], ["Zn", 0.7413, 0.406, 0.9261], ["Y", 0.1685, 0.8731, 0.5741], ["Y", 0.8028, 0.241, 0.191], ["Y", 0.1947, 0.4416, 0.8491], ["O", 0.8832, 0.9279, 0.9957], ["O", 0.4335, 0.9354, 0.2128], ["O", 0.4135, 0.4349, 0.1305], ["Zn", 0.6051, 0.7483, 0.9872], ["Y", 0.1429, 0.6903, 0.7657], ["O", 0.5504, 0.6133, 0.9044], ["O", 0.1063, 0.0482, 0.5809], ["Y", 0.7969, 0.6825, 0.2411], ["O", 0.4562, 0.1749, 0.3834], ["O", 0.0288, 0.5371, 0.8186], ["O", 0.8112, 0.2218, 0.5305], ["O", 0.8876, 0.4169, 0.9926], ["Y", 0.5509, 0.0565, 0.6952], ["Zn", 0.018, 0.9185, 0.8434], ["O", 0.4791, 0.1253, 0.8532], ["O", 0.204, 0.5348, 0.4319], ["O", 0.9244, 0.1082, 0.2528], ["Zn", 0.8859, 0.7972, 0.6263], ["O", 0.6869, 0.7822, 0.3689], ["O", 0.1714, 0.8918, 0.7688], ["Y", 0.4072, 0.2752, 0.7362], ["Zn", 0.6726, 0.6389, 0.745], ["O", 0.4445, 0.4584, 0.3834], ["O", 0.9196, 0.6348, 0.0994], ["O", 0.3115, 0.7465, 0.6386], ["O", 0.3581, 0.3605, 0.9018], ["O", 0.1651, 0.0433, 0.3161]]}, "structure_after_r2scan": {"lattice_angstrom": [[11.491, 0.112, 0.036], [0.112, 11.632, 0.296], [0.036, 0.296, 11.762]], "sites_fractional": [["O", 0.7284, 0.1021, 0.7463], ["Y", 0.2901, 0.1096, 0.4684], ["O", 0.7819, 0.5174, 0.7945], ["O", 0.3581, 0.1123, 0.6452], ["Y", 0.6607, 0.1547, 0.4287], ["Y", 0.2767, 0.4998, 0.269], ["O", 0.6002, 0.3389, 0.836], ["Zn", 0.9307, 0.4582, 0.7192], ["Y", 0.0847, 0.2242, 0.2915], ["O", 0.0293, 0.7496, 0.9071], ["O", 0.3228, 0.9213, 0.4647], ["Zn", 0.7301, 0.8865, 0.4791], ["Y", 0.9471, 0.2242, 0.9196], ["O", 0.9001, 0.9204, 0.7336], ["O", 0.9879, 0.4549, 0.5616], ["O", 0.6396, 0.5875, 0.2797], ["Y", 0.0369, 0.6308, 0.4674], ["Y", 0.0258, 0.451, 0.1064], ["O", 0.7922, 0.1532, 0.0204], ["O", 0.9461, 0.3629, 0.2595], ["O", 0.6262, 0.3645, 0.0668], ["O", 0.5997, 0.986, 0.5168], ["O", 0.1489, 0.5862, 0.139], ["O", 0.3701, 0.3878, 0.5918], ["O", 0.1932, 0.8439, 0.1119], ["Y", 0.9208, 0.0926, 0.6439], ["Y", 0.5268, 0.7571, 0.2592], ["O", 0.8674, 0.5938, 0.3938], ["O", 0.3431, 0.6983, 0.2453], ["O", 0.5078, 0.8782, 0.7301], ["O", 0.7115, 0.4506, 0.5461], ["O", 0.5268, 0.6347, 0.6554], ["O", 0.2592, 0.0793, 0.9556], ["Y", 0.6627, 0.6229, 0.4836], ["Y", 0.6037, 0.1855, 0.9694], ["Y", 0.4231, 0.983, 0.0071], ["Zn", 0.4973, 0.0886, 0.2412], ["O", 0.1958, 0.3378, 0.1903], ["O", 0.7406, 0.7408, 0.6009], ["O", 0.2064, 0.2796, 0.7396], ["Y", 0.7641, 0.9442, 0.8618], ["O", 0.5661, 0.2324, 0.5908], ["Y", 0.1689, 0.38, 0.574], ["Zn", 0.4617, 0.3171, 0.475], ["O", 0.6255, 0.99, 0.9929], ["O", 0.6715, 0.7892, 0.1275], ["O", 0.6723, 0.0955, 0.247], ["O", 0.1759, 0.2614, 0.4402], ["Y", 0.2059, 0.0774, 0.7712], ["Y", 0.2602, 0.8728, 0.2837], ["O", 0.4509, 0.1598, 0.0917], ["Y", 0.7649, 0.9732, 0.1326], ["Y", 0.5636, 0.4326, 0.2403], ["Y", 0.2948, 0.688, 0.0655], ["O", 0.4818, 0.6967, 0.44], ["O", 0.2909, 0.6067, 0.8906], ["Y", 0.3634, 0.5758, 0.5495], ["Y", 0.4864, 0.4627, 0.9639], ["O", 0.4361, 0.7964, 0.9793], ["Y", 0.849, 0.3979, 0.4326], ["O", 0.1021, 0.3181, 0.9806], ["O", 0.2105, 0.5286, 0.6804], ["Y", 0.2757, 0.234, 0.0455], ["Y", 0.0185, 0.7929, 0.0859], ["O", 0.702, 0.322, 0.3243], ["O", 0.8913, 0.2956, 0.7572], ["O", 0.7372, 0.7591, 0.8643], ["Y", 0.4717, 0.837, 0.5517], ["Y", 0.8791, 0.6341, 0.9103], ["O", 0.0201, 0.0891, 0.8175], ["O", 0.0347, 0.73, 0.6193], ["Y", 0.4301, 0.7225, 0.8008], ["O", 0.9025, 0.8521, 0.2261], ["O", 0.1045, 0.81, 0.3985], ["O", 0.8778, 0.9595, 0.4996], ["Y", 0.7149, 0.3102, 0.6774], ["Y", 0.9843, 0.9618, 0.346], ["Zn", 0.7352, 0.4095, 0.9233], ["Y", 0.1685, 0.8716, 0.5729], ["Y", 0.8013, 0.2575, 0.1767], ["Y", 0.1912, 0.4314, 0.8465], ["O", 0.8973, 0.9243, 0.9948], ["O", 0.4349, 0.9342, 0.2108], ["O", 0.4145, 0.5076, 0.125], ["Zn", 0.6102, 0.7491, 0.9852], ["Y", 0.1471, 0.6855, 0.771], ["O", 0.5654, 0.6145, 0.8972], ["O", 0.1138, 0.0516, 0.5852], ["Y", 0.7984, 0.6863, 0.2392], ["O", 0.4591, 0.1745, 0.3816], ["O", 0.0251, 0.5331, 0.8355], ["O", 0.8191, 0.2216, 0.5262], ["O", 0.8693, 0.3808, 0.0187], ["Y", 0.5496, 0.0548, 0.6889], ["Zn", 0.0234, 0.9157, 0.8499], ["O", 0.4776, 0.1205, 0.8491], ["O", 0.2007, 0.5375, 0.4385], ["O", 0.9256, 0.1186, 0.2444], ["Zn", 0.8858, 0.8075, 0.6272], ["O", 0.6875, 0.7918, 0.3623], ["O", 0.1779, 0.8844, 0.7682], ["Y", 0.4086, 0.2735, 0.7401], ["Zn", 0.6722, 0.6465, 0.7461], ["O", 0.4336, 0.4475, 0.3718], ["O", 0.9082, 0.626, 0.0936], ["O", 0.3091, 0.7415, 0.6386], ["O", 0.3543, 0.3464, 0.9114], ["O", 0.1643, 0.0479, 0.3148]]}, "run_times": ["r²SCAN and HSE06 on the channel's crystal in our DFT code (4 atoms): 11 s on 16 vCPUs (Intel Xeon).", "melt, quench and vibrations of the glass with PET-MAD, 6 runs (108 atoms): 1,676 to 2,705 s each on 4 vCPUs (AMD EPYC).", "r²SCAN relaxation of the glass in our DFT code, 6 runs (108 atoms): 111 to 340 s each on 16 vCPUs (Intel Xeon).", "levels of the glass in our DFT code, once with HSE06 and twice with dielectric-dependent PBE0, 6 runs (108 atoms): 413 to 805 s each on 16 vCPUs (Intel Xeon).", "melt and quench of the insulator on the channel with PET-MAD, 10 runs (285 atoms): 758 to 1,518 s each on 16 vCPUs (AMD EPYC, Intel Xeon).", "r²SCAN relaxation of the stack in our DFT code, 10 runs (375 atoms): 410 to 1,072 s each on 16 vCPUs (Intel Xeon)."]}